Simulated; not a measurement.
{"formula": "CoFe2O4", "space_group": "Imma", "property": "relaxed structure and ground state", "method": {"name": "revPBE+D3", "program": "dft", "in_general": "The crystal is relaxed with density functional theory in a plane-wave PAW code, using revPBE+D3, with spin. That is revPBE, a GGA functional, with the D3(BJ) correction for dispersion forces. DFT starts from a learned potential's guess (PET-MAD or PET-OMat) where that lies near the starting structure, and from the starting structure too where the guess goes far. A few collinear magnetic orders are tried wherever a moment survives, and the relaxation keeps the starting symmetry unless such an order lowers it. All this is at 0 K, for perfectly ordered crystals, without zero-point energy, spin–orbit coupling or a Hubbard U.", "caveats": ["The ground state's runs didn't search the filling of the open d or f shell, so a state of lower energy, perhaps with a gap, may have been missed.", "The real crystal is a cubic spinel that is mostly inverse, with Co and Fe mixed on the octahedral sites. This is an ordered model of the wholly inverse one, in Imma, whose a and b axes lie at 45° to the cube's."]}, "caution": "Some of these results are doubtful; see the notes after them.", "structure": {"cell": {"a": 5.92, "b": 5.815, "c": 8.344}, "sites": [["Co", "4a", 0, 0, 0], ["Fe", "4c", 0.25, 0.25, 0.25], ["Fe", "4e", 0, 0.25, 0.6219], ["O", "8h", 0, 0.0105, 0.2479], ["O", "8i", 0.2413, 0.25, 0.0055]], "relaxed_in": "revPBE+D3", "starting_structure": "a guess, made by putting its elements into the structure of NiFe2O4 from the Materials Project", "before_relaxation": {"space_group": "Imma", "cell": {"a": 5.936, "b": 5.939, "c": 8.341}, "sites": [["Co", "4a", 0, 0, 0], ["Fe", "4c", 0.25, 0.25, 0.25], ["Fe", "4e", 0, 0.25, 0.6225], ["O", "8h", 0, 0.0135, 0.2477], ["O", "8i", 0.2404, 0.25, 0.0084]]}}, "values": {"volume_Å3_per_atom": 10.26, "density_g_per_cm3": 5.43, "formation_energy_eV_per_atom": -1.124, "band_gap_eV": 0.0, "magnetic_order": "ferrimagnetic", "net_spin_moment_μB_per_formula_unit": 3.0, "largest_atomic_spin_moment_μB": 3.51}, "notes_on_the_results": {"notes": ["Relaxed CoFe₂O₄: space group Imma, 14 atoms in the primitive cell, 10.26 Å³ per atom, 5.43 g/cm³", "Neighbours: Co has 6 O (4 at 2.04 and 2 at 2.07 Å) [CoO₆ octahedron]. Fe1 has 6 O (4 at 2.03 and 2 at 2.04 Å) [FeO₆ octahedron, angles 87 to 93°]. Fe2 has 4 O at 1.86 Å [FeO₄ tetrahedron]. O1 has 3 Fe (1 at 1.86 and 2 at 2.03 Å) and 1 Co at 2.07 Å. O2 has 2 Fe at 1.86 and 2.04 Å and 2 Co at 2.04 Å. The shortest Co–Co distance is 2.91 Å, Co–Fe 2.94 Å and Fe–Fe 2.96 Å.", "Formation energy: −1.124 eV per atom, from ferromagnetic hcp Co (space group P6_3/mmc), ferromagnetic bcc Fe (space group Im-3m) and O₂ molecules.", "D3's coefficients for Fe aren't steady in this crystal. As its lengths go from 85% to 102%, their change moves D3's energy by 110 meV per atom, by the program s-dftd3. In our tests of HSE06+D3, crystals in which it moved by over 8 meV per atom typically came out 2% larger in volume than in r²SCAN+rVV10, and others 3% smaller. So this cell and its energy may be false.", "Magnetism: ferrimagnetic, with a net moment of 3.00 μB per formula unit (μ₀M = 0.487 T). Spins are parallel out to 2.96 Å, and opposed in all of the Fe1–Fe2 pairs at 3.43 Å and in all of the Co–Fe2 pairs at 3.45 Å. The moments within atomic spheres, whose radii are about 0.4 of each atom's shortest bond and so grow with it, are Co 2.38, Fe1 3.51, Fe2 −3.17, O1 0.09, O2 0.08 μB.", "This is the lowest state found from 32 collinear starts. On one structure close to the final one, rougher runs with fewer k-points give the states these energies in meV per Co or Fe atom, by the share of pairs that are opposed: this order (none of Co–Co at 2.91 Å, none of Co–Fe1 at 2.94 Å and all of Fe1–Fe2 at 3.43 Å), −277; none of Co–Co at 2.91 Å, all of Co–Fe1 at 2.94 Å and all of Fe1–Fe2 at 3.43 Å (0.8 μB on Co), −119; all of Co–Co at 2.91 Å, half of Co–Fe1 at 2.94 Å and half of Fe1–Fe2 at 3.43 Å, −64; Co opposed to Fe (none of Co–Co at 2.91 Å, all of Co–Fe1 at 2.94 Å and none of Fe1–Fe2 at 3.43 Å), 0. With each relaxed and with the full k-points, this state lies 292 meV per Co or Fe atom below parallel spins. The list leaves out further states, from −18.6 up.", "In the relaxed state with parallel spins, an ion's moment is under half of its size here, so that difference isn't a coupling of the spins, and isn't counted as one.", "Band gap (revPBE+D3): none, so it is a metal. The density of states at the Fermi level, averaged over about 0.1 eV, is 0.35 per eV per atom. Its spin polarisation is 99%, in favour of the minority spin. It is a half-metal: the majority spin has a gap of 0.76 eV, with the Fermi level 0.11 eV above the gap's lower edge."], "on_the_method": {"caveats": ["D3's coefficients for Fe aren't steady in this crystal. As its lengths go from 85% to 102%, their change moves D3's energy by 110 meV per atom, by the program s-dftd3. In our tests of HSE06+D3, crystals in which it moved by over 8 meV per atom typically came out 2% larger in volume than in r²SCAN+rVV10, and others 3% smaller. So this cell and its energy may be false.", "D3's coefficients change steeply with this crystal's size, which may have given it a false cell, energy, modulus or magnetic order."]}}, "run_times": {"this_calculation": ["The learned potential PET-OMat, first guess at the structure, which DFT may not use (14 atoms): 10 s on 4 vCPUs (Intel Xeon).", "revPBE+D3 single point, 30 runs: from 8 s (14 atoms, 4×4×4 k-mesh, spin-polarised) to 52 s (28 atoms, 64 k-points, spin-polarised, light settings) on 4 vCPUs, summing to 11 min.", "revPBE+D3 single point, 5 runs (14 atoms, spin-polarised): from 8 s (600 k-points) to 22 s (576 k-points) on 16 vCPUs (AMD EPYC), summing to 72 s.", "revPBE+D3 relaxation, 5 runs (spin-polarised): from 18 s (14 atoms, 300 k-points, 12 steps) to 93 s (28 atoms, 150 k-points, 10 steps) on 16 vCPUs (AMD EPYC), summing to 3.0 min.", "revPBE+D3 single point, 4 runs (14 atoms, spin-polarised, light settings): from 14 s (5×5×5 k-mesh) to 4.6 min (128 k-points) on 4 vCPUs, summing to 13 min.", "revPBE+D3 relaxation, 2 runs (14 atoms, 300 k-points, spin-polarised): 2.0 min (9 steps) and 2.8 min (8 steps) on 16 vCPUs (AMD EPYC).", "revPBE+D3 single point with band energies, 2 runs (14 atoms, 576 k-points, spin-polarised): 18 s (bands at 4 k-points) and 36 s (bands at 244 k-points) on 16 vCPUs (AMD EPYC).", "s-dftd3, D3 dispersion energies at several volumes (14 atoms): 1 s on 4 vCPUs (Intel Xeon).", "Together these used 4.2 vCPU-hours."]}}